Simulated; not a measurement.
{"formula": "CaZn3O4", "space_group": "Cm", "property": "piezoelectric response", "method": {"name": "r²SCAN, from the Berry phases and stresses of strained cells, the Born charges and the vibrations at Γ, at 0 K", "program": "our DFT code", "known_error": "In our tests of r²SCAN on three crystals like wurtzite, d₃₃ was 2 to 20% from the measured one, and a soft crystal's coefficients, or those whose electrons' and atoms' parts largely cancel, can be much further off."}, "notes": ["The coefficients are the independent ones of one domain, in Voigt's notation, with x along a and y in the plane of a and b. e is for a held strain, and d for a free crystal.", "The remaining notes are on the crystal's structure and ground state.", "The gap of an oxide of Zn, Cd, In or tetravalent Sn in r²SCAN is often half the real one."], "caution": "The crystal's structure or ground state is in some doubt; see the notes after the results.", "values": {"largest_longitudinal_e_C_per_m2": 1.24, "largest_longitudinal_d_pC_per_N": 26.0, "largest_shear_d_pC_per_N": 52.2, "size_of_hydrostatic_d_pC_per_N": 1.3, "largest_longitudinal_g_mV_m_per_N": 206, "largest_thickness_coupling_k2_percent": 10.7, "largest_shear_thickness_coupling_k2_percent": 36.0, "largest_clamped_film_e31f_C_per_m2": 1.54, "largest_harvesting_figure_GPa": 24.9, "e_C_per_m2": {"e11": -0.52, "e12": 0.42, "e13": 0.03, "e15": -0.86, "e24": 0.45, "e26": 0.36, "e31": -0.78, "e32": 0.25, "e33": 0.22, "e35": 0.01}, "d_pC_per_N": {"d11": -6.1, "d12": 5.0, "d13": 1.3, "d15": -51.8, "d24": 22.1, "d26": 15.0, "d31": -10.6, "d32": 4.4, "d33": 5.0, "d35": 2.0}, "elastic_constants_GPa": {"C11": 161, "C12": 99.1, "C13": 99.7, "C22": 180, "C23": 103, "C33": 167, "C44": 22.5, "C55": 16.3, "C66": 29.0, "C15": 3.2, "C25": 0.2, "C35": 1.7, "C46": -3.2}}, "structure": {"cell": {"a": 12.103, "b": 3.374, "c": 5.784, "beta": 117.89}, "sites": [["Ca", "2a", 0, 0, 0], ["Zn", "2a", 0.2402, 0, 0.8913], ["Zn", "2a", 0.5006, 0, 0.4877], ["Zn", "2a", 0.7557, 0, 0.4133], ["O", "2a", 0.0552, 0, 0.6887], ["O", "2a", 0.3087, 0, 0.2922], ["O", "2a", 0.5742, 0, 0.2545], ["O", "2a", 0.7935, 0, 0.7895]], "relaxed_in": "r²SCAN", "starting_structure": "a calculated one from the Alexandria database"}, "ground_state": {"method": "r²SCAN", "program": "our DFT code", "energy_above_hull_meV_per_atom": 100, "magnetic_order": "none"}, "repeats": [{"of": "piezoelectricity", "report": ["VASP relaxed the crystal again, and strained it with its atoms held, for the stress, the forces and the Berry phase in r²SCAN. Its vibrations at Γ and Born charges then give the atoms' shifts and what they add. The electronic permittivity, on which k² and g rest in part, is our DFT code's.", "Piezoelectric stress coefficients, with x along a and y in the plane of a and b: e₁₁ = −0.51, e₁₂ = 0.42, e₁₃ = 0.03, e₁₅ = −0.85, e₂₄ = 0.44, e₂₆ = 0.38, e₃₁ = −0.77, e₃₂ = 0.25, e₃₃ = 0.22 and e₃₅ = 0.01 C/m².", "Elastic constants, with the atoms free and no field: C₁₁ = 161, C₁₂ = 98.9, C₁₃ = 99.0, C₂₂ = 180, C₂₃ = 103, C₃₃ = 166, C₄₄ = 23.7, C₅₅ = 17.6, C₆₆ = 29.2, C₁₅ = 4.2, C₂₅ = 0.2, C₃₅ = 2.2 and C₄₆ = −2.8 GPa.", "The longitudinal e is largest in size along (x, y, z) = (0.88, 0.00, 0.47), at −1.22 C/m². Of that, +0.59 comes from the electrons with the atoms held, and −1.81 from the atoms' shifts, to which the vibration at 345 cm⁻¹ (82% O and 18% Zn, by kinetic energy) gives −1.16.", "A plate's most nearly longitudinal thickness vibration has a coupling k² of up to 10.4%, with the plate's normal along (x, y, z) = (0.88, 0.00, 0.48). Along it, the static permittivity with the cell held is 9.2, and the stiffness against stretching is 158 GPa. A shear thickness vibration's k² is up to 33.8%, with the normal along (x, y, z) = (−1.00, 0.00, 0.08). Its motion is along (x, y, z) = (0.01, 0.00, 1.00), with an e of 0.85 C/m² in size and a stiffness at zero field of 18.2 GPa. The static permittivity along that normal is 8.8.", "In a film that its substrate holds in the plane, the transverse coefficient e₃₁,f, which is the charge on its faces for a stretch in the plane, is up to 1.47 C/m² in size, with the film's normal along (x, y, z) = (0.93, 0.00, 0.37). With that normal, e₃₁,f is +1.47 C/m² for a stretch along (x, y, z) = (−0.37, 0.00, 0.93), against +1.27 for one across that. Of the +1.47, −0.71 comes from the electrons with the atoms held, and +2.18 from the atoms' shifts, to which the vibration at 345 cm⁻¹ (82% O and 18% Zn, by kinetic energy) gives +1.22. The harvesting figure e₃₁,f²/ε is up to 23.3 GPa, with the normal along (x, y, z) = (0.92, 0.00, 0.39), where the film's relative permittivity is 10.4.", "In size, the largest longitudinal d is 23.8 pC/N, along (x, y, z) = (0.86, 0.00, 0.50). The largest voltage coefficient g of a plate with electrodes on its faces, which is d over the free crystal's permittivity, both along its normal, is 196 mV m/N, along (x, y, z) = (0.85, 0.00, 0.53). The largest shear coefficient of any cut is 47.5 pC/N in size, with the field along (x, y, z) = (−1.00, 0.00, 0.05), and the shear in a plane that contains the field. The hydrostatic coefficient, which is the polarisation that an equal pressure on all sides gives, is 1.3 pC/N in size.", "The repeat took the electronic permittivity from our DFT code, so it doesn't test that."], "run_times": {"this_calculation": ["The learned potential PET-OMat, finite-difference Hessian to precondition DFT's relaxation (8 atoms): 9 s on 4 vCPUs (Intel Xeon).", "Our DFT code, r²SCAN DFPT Γ-point phonons, permittivity and Born charges with their ground state (8 atoms, 135 k-points, further k-points of its own for the field's response): 31 s on 16 vCPUs (AMD EPYC)."]}}], "notes_on_the_results": {"notes": ["The longitudinal e is largest in size along (x, y, z) = (0.88, 0.00, 0.47), at −1.24 C/m². Of that, +0.60 comes from the electrons with the atoms held, and −1.84 from the atoms' shifts, to which the vibration at 344 cm⁻¹ (82% O and 17% Zn, by kinetic energy) gives −1.13.", "A plate's most nearly longitudinal thickness vibration has a coupling k² of up to 10.7%, with the plate's normal along (x, y, z) = (0.87, 0.00, 0.48). Along it, the static permittivity with the cell held is 9.2, and the stiffness against stretching is 156 GPa. A shear thickness vibration's k² is up to 36.0%, with the normal along (x, y, z) = (−1.00, 0.00, 0.08). Its motion is along (x, y, z) = (0.01, 0.00, 1.00), with an e of 0.86 C/m² in size and a stiffness at zero field of 16.8 GPa. The static permittivity along that normal is 8.8.", "In a film that its substrate holds in the plane, the transverse coefficient e₃₁,f, which is the charge on its faces for a stretch in the plane, is up to 1.54 C/m² in size, with the film's normal along (x, y, z) = (0.94, 0.00, 0.35). With that normal, e₃₁,f is +1.53 C/m² for a stretch along (x, y, z) = (−0.35, 0.00, 0.94), against +1.30 for one across that. Of the +1.53, −0.74 comes from the electrons with the atoms held, and +2.27 from the atoms' shifts, to which the vibration at 344 cm⁻¹ (82% O and 17% Zn, by kinetic energy) gives +1.22. The harvesting figure e₃₁,f²/ε is up to 24.9 GPa, with the normal along (x, y, z) = (0.92, 0.00, 0.38), where the film's relative permittivity is 10.6.", "In size, the largest longitudinal d is 26.0 pC/N, along (x, y, z) = (0.86, 0.00, 0.51). The largest voltage coefficient g of a plate with electrodes on its faces, which is d over the free crystal's permittivity, both along its normal, is 206 mV m/N, along (x, y, z) = (0.85, 0.00, 0.53). The largest shear coefficient of any cut is 52.2 pC/N in size, with the field along (x, y, z) = (−1.00, 0.00, 0.05), and the shear in a plane that contains the field. The hydrostatic coefficient, which is the polarisation that an equal pressure on all sides gives, is 1.3 pC/N in size.", "The remaining notes are on the crystal's structure and ground state.", "Learned potentials relaxed some other structures of this formula and put them higher, and DFT didn't calculate them, so one may still be lower."]}, "run_times": {"this_property": ["Our DFT code, r²SCAN DFPT Γ-point phonons, permittivity and Born charges with their ground state (8 atoms, 135 k-points, further k-points of its own for the field's response): 37 s on 16 vCPUs (AMD EPYC).", "Our DFT code, r²SCAN single point with Berry-phase polarisation, 5 runs (8 atoms, 600 k-points): 59 to 78 s each on 4 vCPUs (AMD EPYC), summing to 5.8 min.", "Our DFT code, r²SCAN single point with Berry-phase polarisation, 4 runs (8 atoms, 600 k-points): 39 to 48 s each on 16 vCPUs (AMD EPYC), summing to 2.8 min.", "Together these used 78 vCPU-minutes."]}}